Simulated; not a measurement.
{"formula": "Ba4PI3", "space_group": "Cmmm", "property": "plasma frequency and Fermi velocity", "method": {"name": "r²SCAN+rVV10", "program": "The DFT code and BoltzTraP2 26.3.1", "known_error": "In our tests on 28 metals, its plasma frequencies missed the measured ones by 13% in the median and were mostly too high, most of all in the magnets Fe and FeSn, at 1.7 and 2.6 times the measured."}, "notes": ["BoltzTraP2 interpolated the bands from 2000 irreducible k-points. The sums over the Fermi surface are at 300 K, without spin–orbit coupling. The plasma frequency is Drude's, unscreened. All electrons are taken to have one mean free path λ, which isn't calculated. Correlations that make electrons heavier are left out."], "values": {"plasma_frequency_eV": 2.65, "rms_fermi_velocity_1e5_m_per_s": 5.12, "resistivity_times_mean_free_path_1e-16_ohm_m2": 38.0, "lowest_plasma_frequency_eV": 2.6, "highest_plasma_frequency_eV": 2.73, "resistivity_times_mean_free_path_along_best_axis_1e-16_ohm_m2": 33.9, "resistivity_times_mean_free_path_along_worst_axis_1e-16_ohm_m2": 41.7}, "structure": {"cell": {"a": 9.902, "b": 13.742, "c": 4.762}, "sites": [["Ba", "4g", 0.2864, 0, 0], ["Ba", "4j", 0, 0.2706, 0.5], ["P", "2c", 0.5, 0, 0.5], ["I", "2d", 0, 0, 0.5], ["I", "4e", 0.25, 0.25, 0]], "relaxed_in": "r²SCAN+rVV10", "starting_structure": "a calculated one from the Alexandria database"}, "ground_state": {"method": "r²SCAN+rVV10", "program": "dft", "energy_above_hull_meV_per_atom": 1, "magnetic_order": "none"}, "notes_on_the_results": {"notes": ["The plasma frequency is 2.73 eV along a, 2.62 along c and 2.60 along b, with a root mean square of 2.65. On their own k-mesh, these sums have 0.42 states per eV and atom at the Fermi level.", "The resistivity times λ is 33.9 × 10⁻¹⁶ Ω m² along a, 39.4 along b and 41.7 along c, with a harmonic mean of 38.0."]}, "run_times": {"this_property": ["r²SCAN+rVV10 single point with band energies, 9 runs (8 atoms, 128 k-points): from 7 s (bands at 48 k-points) to 57 s (bands at 2,000 k-points) on 16 vCPUs, summing to 3.4 min.", "BoltzTraP2, band interpolation and Boltzmann transport, 5 runs (8 atoms, 3 bands): from 2 s (48 irreducible k-points) to 17 s (2,000 irreducible k-points) on 4 vCPUs (Intel Xeon), summing to 29 s.", "Together these used 56 vCPU-minutes."]}}